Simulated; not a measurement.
{"material": "amorphous Ta₆₉Si₂₃Al₈ oxide", "nominal_atomic_percent": {"Al": 2.42, "O": 69.74, "Si": 6.96, "Ta": 20.88}, "how_its_cells_were_made": "The learned potential PET-MAD-S 1.6 cooled 6 melts of about 101 atoms (starting temperature 4200 to 4500 K) at 93 to 98 K/ps, with its pressure corrected to DFT's, to 45% of their starting temperature, and then to 300 K in a few ps. VASP, in r²SCAN+rVV10 without spin, then relaxed each glass's atoms and volume at 0 K. Springs kept the hot anions from pairing. So fast a quench leaves more disorder than a real glass has, and the composition may really crystallise or unmix.", "cell": "Number 3 of 6. One cell's values scatter about the glass's.", "atoms_in_the_cell": {"Al": 3, "O": 71, "Si": 7, "Ta": 21}, "structure": {"method": "A learned potential's quench, last relaxed in r²SCAN+rVV10 by our DFT code.", "cubic_cell_side_angstrom": 11.368, "positions_angstrom": {"Al": [[0.54, 2.92, 2.73], [6.09, 5.98, 2.54], [5.07, 9.73, 10.71]], "O": [[1.05, 1.61, 3.83], [0.39, 10.52, 2.47], [8.32, 6.34, 10.16], [6.91, 8.22, 4.16], [1.28, 4.5, 9.47], [4.64, 4.6, 10.05], [7.47, 6.56, 6.17], [9.88, 0.11, 7.89], [4.68, 7.11, 2.84], [6.46, 10.4, 9.71], [8.76, 4.36, 5.4], [4.68, 0.29, 10.68], [2.0, 7.06, 2.87], [6.35, 5.51, 0.75], [5.77, 2.08, 8.57], [9.27, 9.33, 5.13], [4.17, 0.53, 3.13], [10.46, 5.69, 8.58], [6.76, 7.64, 1.83], [6.45, 0.85, 1.05], [5.23, 9.67, 4.79], [4.67, 7.08, 5.5], [5.09, 9.89, 1.17], [10.45, 2.02, 5.79], [4.88, 0.94, 5.49], [9.03, 1.97, 0.98], [9.32, 3.18, 8.07], [2.92, 5.24, 4.79], [9.45, 8.47, 2.57], [4.28, 5.79, 7.58], [1.04, 7.2, 9.72], [7.35, 10.17, 2.49], [5.86, 8.88, 7.5], [8.31, 9.26, 7.98], [10.34, 3.39, 3.33], [1.88, 10.37, 4.44], [5.75, 8.03, 10.46], [9.11, 3.76, 10.57], [10.73, 1.68, 10.12], [2.51, 0.27, 0.86], [6.79, 11.31, 7.33], [8.3, 8.71, 0.21], [0.91, 2.37, 7.88], [7.0, 4.68, 8.51], [2.11, 2.07, 10.15], [3.34, 3.3, 8.14], [3.52, 9.37, 3.1], [0.03, 10.83, 5.96], [7.82, 1.84, 5.86], [4.12, 2.5, 1.05], [0.63, 10.58, 10.59], [9.55, 6.73, 4.57], [2.33, 8.08, 5.95], [6.24, 2.96, 11.04], [3.28, 5.33, 0.8], [0.4, 2.02, 1.23], [1.73, 4.16, 2.65], [4.86, 4.62, 2.59], [5.58, 3.47, 6.49], [7.67, 2.2, 3.29], [8.18, 1.25, 10.02], [7.31, 5.54, 3.66], [9.64, 0.67, 3.66], [1.69, 9.6, 8.43], [1.47, 5.95, 7.36], [1.54, 8.72, 0.92], [9.32, 10.85, 1.23], [0.16, 8.47, 4.1], [11.08, 8.63, 7.22], [3.07, 10.8, 6.52], [3.43, 9.21, 10.34]], "Si": [[6.85, 9.97, 8.2], [8.25, 5.82, 4.9], [9.93, 8.21, 4.08], [8.6, 9.46, 1.62], [1.95, 3.12, 8.9], [9.32, 2.15, 10.78], [0.7, 5.88, 8.81]], "Ta": [[8.79, 4.84, 9.09], [1.54, 9.65, 6.61], [6.2, 7.94, 5.85], [10.5, 1.86, 7.63], [0.07, 0.1, 4.03], [6.31, 1.32, 10.26], [2.99, 6.3, 6.25], [5.08, 4.22, 8.19], [3.81, 10.88, 4.72], [8.09, 0.77, 2.08], [1.01, 0.99, 11.22], [1.64, 8.95, 10.35], [1.64, 8.93, 2.8], [6.17, 1.65, 6.6], [9.78, 9.81, 6.91], [4.3, 0.66, 1.26], [3.02, 5.46, 2.72], [4.84, 4.24, 0.51], [9.07, 2.72, 4.51], [7.12, 7.24, 11.31], [5.5, 8.85, 2.83]]}}, "density": {"method": "The volume that VASP's r²SCAN+rVV10 gave after the learned potential's quench.", "known_error": "It was 4% from the measured density (root mean square) in 45 oxide glasses and dense films.", "g_per_cm3": 5.89}, "thermal_conductivity": {"method": "Calculated by the harmonic theory of Allen and Feldman, in r²SCAN+rVV10 without spin, by our plane-wave PAW DFT code. That relaxed the cell's atoms again at its volume, to 0.003 eV/Å, and found its force constants by perturbation theory, at 500 eV and Γ. They were interpolated to 4×4×4 wavevectors, with the long-ranged forces of the Born charges. A mode's diffusivity sums its couplings to the others by the heat flux, and we gave that sum's delta function a Gaussian's standard deviation of 1.2 meV, which is four spacings of the lower half of the modes. The modes have Bose–Einstein statistics, and the structure is frozen at every temperature. Anharmonicity, the long free paths of sound waves, any electrons' heat and a film's interfaces are left out.", "known_error": "It usually reads low, and it failed its check on films. For about 55 bulk oxide glasses at room temperature, it gave a median 0.8 of the measured value, and 0.65 to 1.1 for eight in ten. About a quarter of those were measured as diffusivities, which we multiplied by our own heat capacities. For 19 oxide and nitride films the median was 0.8 too, but that range was 0.5 to 1.6, and it predicted the changes between one laboratory's films no better than assuming none. In–Zn and In–Ga–Zn oxides read 0.45 to 0.75, and no oxide of Hf or Zr could be checked. Other temperatures are nearly unchecked, and the cold values can be much lower still, as Si₃N₄'s was at 100 K.", "at_300_k_w_per_m_k": 0.638, "along_x_y_and_z_at_300_k_w_per_m_k": [0.65, 0.626, 0.639], "by_temperature_w_per_m_k": {"100 K": 0.34, "150 K": 0.452, "200 K": 0.532, "250 K": 0.592, "300 K": 0.638, "400 K": 0.703, "500 K": 0.742, "600 K": 0.768}}, "dielectric_response": {"method": "Perturbation theory in r²SCAN+rVV10 by our DFT code, on a shifted 2×2×2 mesh, with the ions' part from the harmonic modes at Γ. One soft mode can dominate that part in a cell.", "known_error": "These weren't themselves checked against measurements. In 356 oxide cells both constants were a median 2% above those of a method in VASP, whose static constant erred by about 25% against measured oxides. That one was 1.6 to 1.8 times too high for five of nine films with much La or Zr, and only 0.4 to 0.6 of the four highest measured constants, those of Nb₂O₅, SrTa₂O₆, LaLuO₃ and a bismuth borate.", "electronic_dielectric_constant": 3.51, "static_dielectric_constant": 12.7, "mean_born_charges_e": {"Al": 3.14, "O": -2.21, "Si": 3.85, "Ta": 5.75}}, "run_times": ["r²SCAN+rVV10 relaxation, perturbation theory with a field and Allen–Feldman sums in our DFT code (102 atoms): 642 s on 16 vCPUs (AMD EPYC)."]}